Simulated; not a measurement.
{"formula": "LaSi2P6", "space_group": "Cmc2_1", "property": "surface energy and band edges", "of": {"face": "(1 1 0)", "terminations": ["2 P, with SiP2 at 0.23 Å beneath it as cut", "P, with 2 P at 0.43 Å beneath it as cut"]}, "method": {"name": "r²SCAN on a slab, with HSE06 for the band edges that are marked so", "program": "dft", "known_error": "In our tests on ten faces, ionisation energies were on average 0.4 eV off in HSE06 and 0.8 in r²SCAN, and up to 1.1 and 1.7 too low (MgO), and seven faces' affinities 0.3 and 0.4 eV off on average, and up to 0.9 and 1.2; the surface energy is untested."}, "notes": ["The band edges are the crystal's own, and leave out the face's states in the gap, which either side may hold.", "The slab's two sides differ, so its energy and stress are their means, and any pair of numbers is in the order of the terminations.", "The slab is bare and stoichiometric. A learned potential (PET-OMat) chose its cut and starting positions, from which r²SCAN relaxed it, with its middle held. A reconstruction may have been missed."], "caution": "Some of these results are doubtful; see the notes after them.", "values": {"mean_surface_energy_J_per_m2": 0.9, "ionisation_energy_eV": [5.16, 5.09], "electron_affinity_eV": [4.07, 4.0], "ionisation_energy_hse06_eV": [5.34, 5.28], "electron_affinity_hse06_eV": [3.88, 3.83], "empty_surface_states_below_conduction_bottom_eV": 0.91, "mean_tensile_surface_stress_averaged_over_directions_N_per_m": 1.1, "outer_atoms_move_out_from_slab_middle_A": [{"P": 0.16}, {"P": -0.23}]}, "structure": {"cell": {"a": 10.183, "b": 28.373, "c": 10.474}, "sites": [["La", "4a", 0, 0.0413, 0], ["La", "4a", 0, 0.234, 0.4611], ["La", "4a", 0, 0.31, 0.9804], ["La", "4a", 0, 0.4187, 0.575], ["Si", "8b", 0.1608, 0.0807, 0.3981], ["Si", "8b", 0.1707, 0.4336, 0.2164], ["Si", "8b", 0.1712, 0.1785, 0.1899], ["Si", "8b", 0.1772, 0.1649, 0.8569], ["P", "4a", 0, 0.0429, 0.2981], ["P", "4a", 0, 0.0774, 0.7182], ["P", "4a", 0, 0.1554, 0.7239], ["P", "4a", 0, 0.2267, 0.1732], ["P", "4a", 0, 0.3173, 0.6979], ["P", "4a", 0, 0.3455, 0.3666], ["P", "4a", 0, 0.4257, 0.9362], ["P", "4a", 0, 0.4683, 0.113], ["P", "8b", 0.1537, 0.0478, 0.5964], ["P", "8b", 0.1553, 0.3547, 0.223], ["P", "8b", 0.1604, 0.458, 0.8238], ["P", "8b", 0.1653, 0.2669, 0.6898], ["P", "8b", 0.1995, 0.4707, 0.4014], ["P", "8b", 0.2035, 0.156, 0.3953], ["P", "8b", 0.2053, 0.1233, 0.0386], ["P", "8b", 0.2063, 0.2415, 0.8851]], "relaxed_in": "r²SCAN", "starting_structure": "a calculated one from the Materials Project", "slab": {"atoms": 216, "thickness_A": 28.8, "surface_cell": {"a": 10.47, "b": 15.07, "gamma": 90.0}}}, "ground_state": {"method": "r²SCAN", "program": "dft", "energy_above_hull_meV_per_atom": 0, "magnetic_order": "none"}, "notes_on_the_results": {"notes": ["Relaxing forms new P–P bonds of 2.21 Å in place of severed ones.", "The slab has a gap of at most 0.2 eV, because its faces have states of their own or charge passes between them. Moments or a larger reconstruction could widen the gap and lower the energy.", "The cut breaks 6.3 La–P (3.03 to 3.29 Å), 3.8 Si–P (2.22 to 2.30 Å) and 1.9 P–P (2.19 to 2.21 Å) bonds per nm², for the two new faces together.", "Another cut of this face gives 0.93 J/m², as the mean of its two sides.", "The remaining notes are on the crystal's structure and ground state.", "At its size, the gap in r²SCAN is typically 20 to 40% too narrow, by our tests, and can be under half the real one."]}, "run_times": {"this_property": ["The learned potential PET-OMat, first guess at the structure, which DFT may not use (72 atoms): 11 s on 4 vCPUs (Intel Xeon).", "The learned potential PET-OMat, screening and relaxations of candidate slabs, 7 runs: from 7 s (at most 128 atoms) to 5.8 min (at most 200 atoms, 1 face) on 16 vCPUs, summing to 18 min.", "r²SCAN relaxation in a fixed cell, 2 runs (4 k-points, cell with vacuum): 41 s (72 atoms, 6 steps) and 4.5 min (144 atoms, 9 steps) on 16 vCPUs.", "r²SCAN single point (72 atoms, 9 k-points, cell with vacuum): 70 s on 4 vCPUs (Intel Xeon 6975P-C).", "r²SCAN single point (72 atoms, 3×3×3 k-mesh): 4 s on one H100 GPU.", "r²SCAN single point, 3 runs: from 51 s (72 atoms, 24 k-points) to 3.8 min (72 atoms, 180 k-points) on 16 vCPUs (AMD EPYC), summing to 6.1 min.", "r²SCAN relaxation in a fixed cell, 8 runs (cell with vacuum): from 2.2 min (144 atoms, 2 k-points, 9 steps) to 7.5 min (216 atoms, 6 k-points, 7 steps) on 16 vCPUs (AMD EPYC), summing to 34 min.", "r²SCAN relaxation in a fixed cell, 2 runs (216 atoms, cell with vacuum): 5.0 min (8 k-points, 6 steps) and 10 min (12 k-points, 9 steps) on 32 vCPUs (AMD EPYC).", "r²SCAN single point, 25 runs: from 15 s (72 atoms, 4 k-points, cell with vacuum) to 6.0 min (144 atoms, 18 k-points, cell with vacuum) on 16 vCPUs (AMD EPYC), summing to 55 min.", "r²SCAN single point, 5 runs (216 atoms, cell with vacuum): from 5.2 min to 11 min (both of those: 18 k-points) on 32 vCPUs, summing to 40 min.", "r²SCAN single point with band energies, 5 runs: from 14 s (72 atoms, 6 k-points, bands at 1 k-point) to 10 min (216 atoms, 6 k-points, bands at 14 k-points, cell with vacuum) on 16 vCPUs (AMD EPYC), summing to 21 min.", "r²SCAN single point with band energies (216 atoms, 24 k-points, bands at 14 k-points, cell with vacuum): 13 min on 32 vCPUs (AMD EPYC).", "HSE06 single point with band energies (72 atoms, 6 k-points, bands at 3 k-points): 90 s on 32 vCPUs (AMD EPYC).", "HSE06 single point, 5 runs (cell with vacuum): from 96 s (72 atoms, 4 k-points) to 15 min (144 atoms, 4 k-points) on 16 vCPUs (AMD EPYC), summing to 44 min.", "Together these used 86 vCPU-hours and 4 s of an H100.", "These runs were for 7 cuts of its faces together."]}}